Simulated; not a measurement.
{"subject": "A step of wet etching: the Si–C bond of SiF₃–CH₃, attacked in water by F⁻ with NH₄⁺, with 3 further water molecules", "context": "The cluster is a free molecule that stands for one site of a low-k organosilicate, with no lattice to hold it. The etchant is met in ammonium fluoride. Clusters and etchants are crossed systematically, so this needn't be a workable etch, and one step's rate isn't a film's etch rate.", "cluster_smiles": "F[Si:1](F)(F)[CH3:2]", "etchant_smiles": "[F-:3].[NH4+]", "numbered_atoms": "1 is the centre, 2 leaves it, and 3 or an atom like it attacks. Protons on N, O, S and halogens are free to move, so the names are of the starting forms.", "total_charge": 0, "method": {"search": "A learned potential (OrbMol-v2), with a correction for the solvent that we fitted to DFT, searched at random for the complexes, intermediates and saddles, with protons passing directly or by way of the other molecules. It kept only paths on which the named etchant breaks the named bond, though a water may bind the centre too, and which leave the cluster's other bonds whole. So an attack by another of the molecules, on another bond or on a capping group may be faster. Most of that search ran on a quicker network that we taught to copy the potential, which then refined the lowest. All structures are closed shells, so no path by way of radicals, or of the solid's own electrons and holes, was searched.", "structures_and_vibrations": "B3LYP-D4 in PySCF, in a C-PCM continuum of water with SMD's radii (but at least 2 Å for metals), then converged the lowest candidates, followed each saddle downhill to both its ends by relaxations in short steps, and gave the vibrations, by differences of its forces. Its basis is def2-SVP on H to F, and def2-TZVP on heavier atoms without the main groups' f functions, with diffuse functions on N, chalcogens and halogens. Every structure, vibration and energy here is from DFT or beyond. ", "energies": "Final energies are single points by PySCF, in the def2-TZVPD basis with density fitting, in SMD's continuum of water at 25 °C, with SMD18's radii for Br and I and at least 2 Å for each metal. Elements past Kr have def2's scalar-relativistic core potentials, and there is no other relativity, no spin–orbit coupling and no counterpoise correction. The second continuum is C-PCM, with 1.2 times the van der Waals radii (1.32 Å for H, and at least 2.4 Å for metals) and no surface tensions. The values in a vacuum are on the same structures. There most ions with two or more negative charges don't bind their last electrons, which only the basis holds in. CCSD(T) is a composite estimate of its basis limit in a vacuum, with ωB97M-V's solvation energy added: Hartree–Fock in quadruple zeta, MP2's correlation extrapolated from triple and quadruple zeta (both by PySCF), and Psi4's DLPNO-CCSD(T) less its local MP2 in triple zeta, with its normal cut-offs, but for a tight one on pairs and looser ones on triples. The bases are jun-cc-pV(n+d)Z for H, B to F and Al to Cl, cc-pwCVnZ for the d block, and aug-cc-pwCVnZ less its highest diffuse shell for the heavier p block, with core potentials from Cu on. The d block's outer cores and the heavier p block's d shells are correlated, and other cores are frozen. On 14 small reactions of ours, the local approximation was 0.014 eV (0.6% of their mean size) from canonical CCSD(T) on average, and at most 0.04 eV (3%), and bound every complex a little too weakly.", "charges_and_bond_orders": "Charges, Wiberg's bond orders (both in intrinsic atomic orbitals) and frontier levels are ωB97M-V's in SMD. Atoms are numbered by their lines in that point's own structure, and angles are in degrees.", "free_energies": "A free energy adds to each method's energy the zero-point and thermal terms of a rigid rotor and harmonic oscillator, with Grimme's free-rotor entropy for soft modes, at 1 mol/L. Each state is the lowest arrangement that was found for it, with no symmetry number or entropy of conformers, so values are for one bond. Changes of conformer and of hydrogen bonds, the moves of protons away from an intermediate's centre or within the reactants' and products' complexes, and a metal's uptake of water are all taken to be fast.", "barriers_and_rates": "The barrier is the largest rise in free energy along the path, from the separate reactants, their complex, or any intermediate that is reached before that rise's top. B3LYP-D4, with estimated thermal terms, judges which minima off the path are so reached. But where such a minimum seemed deep enough to raise the barrier, and its way in lay within about 30 kJ/mol of that top, ωB97M-V at 25 °C settles it for all methods. Every method's barrier is along the path that is lowest by ωB97M-V, which needn't be its own lowest. Rates are Eyring's, with no tunnelling or recrossing. The continuum is that of pure water at 25 °C at every temperature, which is a rough stand-in for a hot or concentrated bath, and its own entropy is counted in the energy. Bringing molecules together costs a gas's entropy here, so a barrier from the separate reactants probably grows too fast with temperature, by roughly 15 kJ/mol in 100 K, and these rates give no reliable activation energy."}, "known_errors": "These calculations missed their check against measurements, in every method. On 31 measured rates of molecules in water, ωB97M-V's barriers are 13 kJ/mol (17%) off on average, which is over a hundredfold in rate. It orders 49 of 53 clearly different pairs of molecules' rates rightly, but its differences are about as far off as the measured ones are large. Against 19 etch rates of Si, Ge and their compounds, each taken as one site's barrier, it's 27 kJ/mol (30%) off, and orders only 16 of 21 clear pairs rightly, so it doesn't predict selectivities. Its 22 activation energies are 30 kJ/mol (51%) too low on average. No molecule tested an oxidation, fluoride's attack on Si, or any bond of Si or Ge but Si–O, and nothing tested HfO₂, ZrO₂, a low-k film or any III–V compound but AlN. In our own tests, three new searches in place of the one, with an earlier and less thorough way of following them up, moved 102 barriers by 4 kJ/mol (6%) on average, 13 of them by over 10, and by at most 26. Converging and vibrating the structures again in a triple-zeta basis on every atom moved 21 smaller cases' barriers by 1.2 kJ/mol (1.4%) on average, and by at most 4. The forces leave out the grid's response. Adding it, on a finer grid, moved 34 structures' free energies by 0.3 kJ/mol on average (0.4% of a typical barrier), and by at most 3.", "separate_reactants": {"about": "The zero of every level is the cluster alone at 1 mol/L, and the etchant together with its waters at 1 mol/L, each in the continuum. That leaves out the coming together of F⁻ and NH₄⁺ from a dilute bath, whose free energy is −6 kJ/mol by ωB97M-V at 1 mol/L, from three waters round each. The etchant's waters are arranged as in a further search, for forms with fewer hydrogen bonds, whose softer vibrations lower the free energy. ", "cluster": {"centre": "Si2", "centre's_charge": 2.04, "centre's_neighbours": [{"atoms": "Si2–C1", "group": "CH₃, which leaves", "length_ang": 1.815, "bond_order": 0.85, "charge": -0.97}, {"atoms": "Si2–F3", "group": "F", "length_ang": 1.599, "bond_order": 0.65, "charge": -0.57, "hydrogen_bonds_accepted": 0, "angle_from_the_leaving_atom": 113}, {"atoms": "Si2–F4", "group": "F", "length_ang": 1.599, "bond_order": 0.65, "charge": -0.57, "hydrogen_bonds_accepted": 0, "angle_from_the_leaving_atom": 113}, {"atoms": "Si2–F5", "group": "F", "length_ang": 1.599, "bond_order": 0.65, "charge": -0.57, "hydrogen_bonds_accepted": 0, "angle_from_the_leaving_atom": 113}], "highest_filled_eV": -12.514, "lowest_empty_eV": 0.85}, "etchant_with_its_waters": {"molecules": "F⁻ + NH₄⁺ + 3 H₂O", "highest_filled_eV": -11.274, "imaginary_modes_counted_as_real_per_cm": ["50i", "33i", "23i", "15i"]}}, "mechanism": "associative: the centre takes a new group, and the bond breaks afterwards", "lowest_path_found": [{"point": "the reactants' complex", "molecules": "SiCH₃F₃ + F⁻ + NH₄⁺ + 3 H₂O", "free_energy_at_25_C_kJ_per_mol": {"ωB97M-V": 33.6, "PBE0-D3(BJ)": 34.0, "r²SCAN-D4": 29.3, "LC-ωPBE-D3(BJ)": 37.7, "CCSD(T)": 37.2, "ωB97M-V in C-PCM": 35.5}, "energy_without_thermal_terms_by_ωB97M-V_kJ_per_mol": -27.3, "centre": "Si2", "centre's_charge": 2.01, "centre's_neighbours": [{"atoms": "Si2–C5", "group": "CH₃, which leaves", "length_ang": 1.817, "bond_order": 0.85, "charge": -0.96}, {"atoms": "Si2–F1", "group": "F", "length_ang": 1.599, "bond_order": 0.65, "charge": -0.57, "hydrogen_bonds_accepted": 0, "angle_from_the_leaving_atom": 116}, {"atoms": "Si2–F3", "group": "F", "length_ang": 1.598, "bond_order": 0.66, "charge": -0.57, "hydrogen_bonds_accepted": 0, "angle_from_the_leaving_atom": 116}, {"atoms": "Si2–F4", "group": "F", "length_ang": 1.608, "bond_order": 0.64, "charge": -0.58, "hydrogen_bonds_accepted": 0, "angle_from_the_leaving_atom": 110}], "imaginary_modes_counted_as_real_per_cm": ["9i"]}, {"point": "saddle 1", "what": "Between the two ends of its descents, Si2–F6 forms.", "unstable_mode_per_cm": "32i", "that_mode_mostly_changes": ["Si2–F6"], "free_energy_at_25_C_kJ_per_mol": {"ωB97M-V": 38.4, "PBE0-D3(BJ)": 40.1, "r²SCAN-D4": 34.2, "LC-ωPBE-D3(BJ)": 43.7, "CCSD(T)": 43.0, "ωB97M-V in C-PCM": 38.1}, "energy_without_thermal_terms_by_ωB97M-V_kJ_per_mol": -26.8, "centre": "Si2", "centre's_charge": 2.0, "centre's_neighbours": [{"atoms": "Si2–C5", "group": "CH₃, which leaves", "length_ang": 1.819, "bond_order": 0.85, "charge": -0.96}, {"atoms": "Si2–F1", "group": "F", "length_ang": 1.599, "bond_order": 0.65, "charge": -0.57, "hydrogen_bonds_accepted": 0, "angle_from_the_leaving_atom": 117}, {"atoms": "Si2–F3", "group": "F", "length_ang": 1.599, "bond_order": 0.65, "charge": -0.57, "hydrogen_bonds_accepted": 0, "angle_from_the_leaving_atom": 117}, {"atoms": "Si2–F4", "group": "F", "length_ang": 1.613, "bond_order": 0.63, "charge": -0.59, "hydrogen_bonds_accepted": 0, "angle_from_the_leaving_atom": 109}, {"atoms": "Si2–F6", "group": "F", "length_ang": 2.826, "bond_order": 0.06, "charge": -0.67, "hydrogen_bonds_accepted": 3, "angle_from_the_leaving_atom": 80}], "other_imaginary_modes_counted_as_real_per_cm": ["47i"]}, {"point": "intermediate 1", "what": "an adduct", "molecules": "SiCH₃F₄⁻ + NH₄⁺ + 3 H₂O", "free_energy_at_25_C_kJ_per_mol": {"ωB97M-V": 5.4, "PBE0-D3(BJ)": 10.1, "r²SCAN-D4": 5.4, "LC-ωPBE-D3(BJ)": 13.7, "CCSD(T)": 10.7, "ωB97M-V in C-PCM": 1.3}, "energy_without_thermal_terms_by_ωB97M-V_kJ_per_mol": -67.0, "centre": "Si2", "centre's_charge": 1.94, "centre's_neighbours": [{"atoms": "Si2–C5", "group": "CH₃, which leaves", "length_ang": 1.858, "bond_order": 0.8, "charge": -0.94}, {"atoms": "Si2–F1", "group": "F", "length_ang": 1.651, "bond_order": 0.59, "charge": -0.59, "hydrogen_bonds_accepted": 1, "angle_from_the_leaving_atom": 122}, {"atoms": "Si2–F3", "group": "F", "length_ang": 1.734, "bond_order": 0.48, "charge": -0.62, "hydrogen_bonds_accepted": 1, "angle_from_the_leaving_atom": 95}, {"atoms": "Si2–F4", "group": "F", "length_ang": 1.736, "bond_order": 0.48, "charge": -0.62, "hydrogen_bonds_accepted": 1, "angle_from_the_leaving_atom": 92}, {"atoms": "Si2–F6", "group": "F", "length_ang": 1.645, "bond_order": 0.6, "charge": -0.6, "hydrogen_bonds_accepted": 0, "angle_from_the_leaving_atom": 123}], "imaginary_modes_counted_as_real_per_cm": ["8i"]}, {"point": "saddle 2", "what": "Between the two ends of its descents, Si2–O10 forms.", "unstable_mode_per_cm": "77i", "that_mode_mostly_changes": ["Si2–O10"], "free_energy_at_25_C_kJ_per_mol": {"ωB97M-V": 34.9, "PBE0-D3(BJ)": 46.7, "r²SCAN-D4": 37.7, "LC-ωPBE-D3(BJ)": 47.1, "CCSD(T)": 43.1, "ωB97M-V in C-PCM": 29.3}, "energy_without_thermal_terms_by_ωB97M-V_kJ_per_mol": -41.1, "centre": "Si2", "centre's_charge": 1.92, "centre's_neighbours": [{"atoms": "Si2–C5", "group": "CH₃, which leaves", "length_ang": 1.881, "bond_order": 0.77, "charge": -0.92}, {"atoms": "Si2–F1", "group": "F", "length_ang": 1.744, "bond_order": 0.47, "charge": -0.63, "hydrogen_bonds_accepted": 1, "angle_from_the_leaving_atom": 91}, {"atoms": "Si2–F3", "group": "F", "length_ang": 1.686, "bond_order": 0.55, "charge": -0.59, "hydrogen_bonds_accepted": 1, "angle_from_the_leaving_atom": 152}, {"atoms": "Si2–F4", "group": "F", "length_ang": 1.653, "bond_order": 0.57, "charge": -0.62, "hydrogen_bonds_accepted": 0, "angle_from_the_leaving_atom": 108}, {"atoms": "Si2–F6", "group": "F", "length_ang": 1.701, "bond_order": 0.52, "charge": -0.65, "hydrogen_bonds_accepted": 0, "angle_from_the_leaving_atom": 93}, {"atoms": "Si2–O10", "group": "OH₂", "length_ang": 2.667, "bond_order": 0.1, "charge": -0.78, "hydrogen_bonds_accepted": 0, "angle_from_the_leaving_atom": 78}]}, {"point": "intermediate 2", "what": "an adduct", "molecules": "SiCH₅OF₄⁻ + NH₄⁺ + 2 H₂O", "free_energy_at_25_C_kJ_per_mol": {"ωB97M-V": 34.1, "PBE0-D3(BJ)": 47.1, "r²SCAN-D4": 35.6, "LC-ωPBE-D3(BJ)": 45.1, "CCSD(T)": 45.0, "ωB97M-V in C-PCM": 30.1}, "energy_without_thermal_terms_by_ωB97M-V_kJ_per_mol": -50.5, "centre": "Si2", "centre's_charge": 1.89, "centre's_neighbours": [{"atoms": "Si2–C5", "group": "CH₃, which leaves", "length_ang": 1.899, "bond_order": 0.73, "charge": -0.92}, {"atoms": "Si2–F1", "group": "F", "length_ang": 1.744, "bond_order": 0.46, "charge": -0.63, "hydrogen_bonds_accepted": 1, "angle_from_the_leaving_atom": 94}, {"atoms": "Si2–F3", "group": "F", "length_ang": 1.732, "bond_order": 0.49, "charge": -0.61, "hydrogen_bonds_accepted": 1, "angle_from_the_leaving_atom": 172}, {"atoms": "Si2–F4", "group": "F", "length_ang": 1.688, "bond_order": 0.53, "charge": -0.64, "hydrogen_bonds_accepted": 0, "angle_from_the_leaving_atom": 97}, {"atoms": "Si2–F6", "group": "F", "length_ang": 1.71, "bond_order": 0.5, "charge": -0.66, "hydrogen_bonds_accepted": 0, "angle_from_the_leaving_atom": 93}, {"atoms": "Si2–O10", "group": "OH₂", "length_ang": 2.054, "bond_order": 0.31, "charge": -0.7, "hydrogen_bonds_accepted": 0, "angle_from_the_leaving_atom": 89}]}, {"point": "saddle 3", "what": "Between the two ends of its descents, Si2–C5 breaks and H22 moves from O10 to C5.", "unstable_mode_per_cm": "1507i", "that_mode_mostly_changes": ["C5–H22", "O10–H22"], "free_energy_at_25_C_kJ_per_mol": {"ωB97M-V": 133.1, "PBE0-D3(BJ)": 135.0, "r²SCAN-D4": 118.6, "LC-ωPBE-D3(BJ)": 139.3, "CCSD(T)": 146.8, "ωB97M-V in C-PCM": 128.7}, "energy_without_thermal_terms_by_ωB97M-V_kJ_per_mol": 59.9, "centre": "Si2", "centre's_charge": 1.97, "centre's_neighbours": [{"atoms": "Si2–C5", "group": "CH₃, which leaves", "length_ang": 2.148, "bond_order": 0.38, "charge": -0.91}, {"atoms": "Si2–F1", "group": "F", "length_ang": 1.717, "bond_order": 0.48, "charge": -0.62, "hydrogen_bonds_accepted": 1, "angle_from_the_leaving_atom": 89}, {"atoms": "Si2–F3", "group": "F", "length_ang": 1.695, "bond_order": 0.52, "charge": -0.61, "hydrogen_bonds_accepted": 1, "angle_from_the_leaving_atom": 174}, {"atoms": "Si2–F4", "group": "F", "length_ang": 1.671, "bond_order": 0.55, "charge": -0.63, "hydrogen_bonds_accepted": 0, "angle_from_the_leaving_atom": 90}, {"atoms": "Si2–F6", "group": "F", "length_ang": 1.681, "bond_order": 0.52, "charge": -0.64, "hydrogen_bonds_accepted": 0, "angle_from_the_leaving_atom": 90}, {"atoms": "Si2–O10", "group": "OH₂", "length_ang": 1.83, "bond_order": 0.45, "charge": -0.84, "hydrogen_bonds_accepted": 0, "angle_from_the_leaving_atom": 80}], "other_changing_bonds": [{"atoms": "C5–H22", "length_ang": 1.4, "bond_order": 0.37}, {"atoms": "O10–H22", "length_ang": 1.244, "bond_order": 0.38}]}, {"point": "the products' complex", "molecules": "SiHOF₄⁻ + CH₄ + NH₄⁺ + 2 H₂O", "free_energy_at_25_C_kJ_per_mol": {"ωB97M-V": -92.4, "PBE0-D3(BJ)": -82.0, "r²SCAN-D4": -95.2, "LC-ωPBE-D3(BJ)": -83.7, "CCSD(T)": -91.7, "ωB97M-V in C-PCM": -103.2}, "energy_without_thermal_terms_by_ωB97M-V_kJ_per_mol": -159.8, "centre": "Si2", "centre's_charge": 2.05, "centre's_neighbours": [{"atoms": "Si2–C5", "group": "CH₄, which leaves", "length_ang": 4.029, "bond_order": 0, "charge": -0.67}, {"atoms": "Si2–F1", "group": "F", "length_ang": 1.684, "bond_order": 0.52, "charge": -0.65, "hydrogen_bonds_accepted": 0}, {"atoms": "Si2–F3", "group": "F", "length_ang": 1.69, "bond_order": 0.53, "charge": -0.65, "hydrogen_bonds_accepted": 0}, {"atoms": "Si2–F4", "group": "F", "length_ang": 1.634, "bond_order": 0.6, "charge": -0.6, "hydrogen_bonds_accepted": 0}, {"atoms": "Si2–F6", "group": "F", "length_ang": 1.649, "bond_order": 0.57, "charge": -0.58, "hydrogen_bonds_accepted": 1}, {"atoms": "Si2–O8", "group": "OH", "length_ang": 1.666, "bond_order": 0.7, "charge": -0.89, "hydrogen_bonds_accepted": 1}]}], "barrier": {"at_25_C_kJ_per_mol": {"ωB97M-V": 133.1, "PBE0-D3(BJ)": 135.0, "r²SCAN-D4": 118.6, "LC-ωPBE-D3(BJ)": 139.3, "CCSD(T)": 146.8, "ωB97M-V in C-PCM": 128.7}, "range_over_the_methods_kJ_per_mol": 28.2, "that_range_as_percent_of_ωB97M-V's_barrier": 21, "by_ωB97M-V_it_runs": "from the separate reactants to saddle 3", "its_parts_by_ωB97M-V_kJ_per_mol": {"energy_in_a_vacuum": 56.0, "the_continuum": 3.8, "zero_point_energy": 6.6, "thermal_enthalpy": -7.9, "minus_T_times_entropy": 74.6}, "the_same_rise_by_the_structures'_B3LYP-D4_kJ_per_mol": 157.2}, "rates": [{"celsius": 25, "barrier_by_ωB97M-V_kJ_per_mol": 133.1, "log10_of_the_rate_per_second_with_1_mol_per_L_of_etchant_with_its_parts_together": {"ωB97M-V": -10.5, "PBE0-D3(BJ)": -10.9, "r²SCAN-D4": -8.0, "LC-ωPBE-D3(BJ)": -11.6, "CCSD(T)": -12.9, "ωB97M-V in C-PCM": -9.8}}, {"celsius": 80, "barrier_by_ωB97M-V_kJ_per_mol": 145.7, "log10_of_the_rate_per_second_with_1_mol_per_L_of_etchant_with_its_parts_together": {"ωB97M-V": -8.7, "PBE0-D3(BJ)": -9.0, "r²SCAN-D4": -6.5, "LC-ωPBE-D3(BJ)": -9.6, "CCSD(T)": -10.7, "ωB97M-V in C-PCM": -8.0}}], "another_path": {"mechanism": "associative: the centre takes a new group, and the bond breaks afterwards", "points": ["the reactants' complex", "saddle 1", "intermediate 1", {"point": "saddle 4", "what": "Between the two ends of its descents, Si2–O10 forms, Si2–C5 breaks and H22 moves from O10 to C5.", "unstable_mode_per_cm": "1470i", "that_mode_mostly_changes": ["C5–H22", "O10–H22"], "free_energy_at_25_C_kJ_per_mol": {"ωB97M-V": 137.0, "PBE0-D3(BJ)": 137.8, "r²SCAN-D4": 124.1, "LC-ωPBE-D3(BJ)": 142.9, "CCSD(T)": 149.5, "ωB97M-V in C-PCM": 131.1}, "energy_without_thermal_terms_by_ωB97M-V_kJ_per_mol": 65.5, "centre": "Si2", "centre's_charge": 1.97, "centre's_neighbours": [{"atoms": "Si2–C5", "group": "CH₃, which leaves", "length_ang": 2.12, "bond_order": 0.4, "charge": -0.91}, {"atoms": "Si2–F1", "group": "F", "length_ang": 1.702, "bond_order": 0.49, "charge": -0.62, "hydrogen_bonds_accepted": 1, "angle_from_the_leaving_atom": 89}, {"atoms": "Si2–F3", "group": "F", "length_ang": 1.687, "bond_order": 0.53, "charge": -0.61, "hydrogen_bonds_accepted": 1, "angle_from_the_leaving_atom": 173}, {"atoms": "Si2–F4", "group": "F", "length_ang": 1.664, "bond_order": 0.55, "charge": -0.62, "hydrogen_bonds_accepted": 0, "angle_from_the_leaving_atom": 91}, {"atoms": "Si2–F6", "group": "F", "length_ang": 1.686, "bond_order": 0.52, "charge": -0.64, "hydrogen_bonds_accepted": 0, "angle_from_the_leaving_atom": 90}, {"atoms": "Si2–O10", "group": "OH₂", "length_ang": 1.886, "bond_order": 0.39, "charge": -0.78, "hydrogen_bonds_accepted": 1, "angle_from_the_leaving_atom": 80}], "other_changing_bonds": [{"atoms": "C5–H22", "length_ang": 1.407, "bond_order": 0.36}, {"atoms": "O10–H22", "length_ang": 1.237, "bond_order": 0.38}]}, "the products' complex"], "barrier_at_25_C_kJ_per_mol": {"ωB97M-V": 137.0, "PBE0-D3(BJ)": 137.8, "r²SCAN-D4": 124.1, "LC-ωPBE-D3(BJ)": 142.9, "CCSD(T)": 149.5, "ωB97M-V in C-PCM": 131.1}}, "other_minima": [{"point": "intermediate 3", "what": "an adduct", "molecules": "SiCH₄OF₃⁻ + HF + NH₄⁺ + 2 H₂O", "free_energy_at_25_C_kJ_per_mol": {"ωB97M-V": 30.6, "PBE0-D3(BJ)": 28.5, "r²SCAN-D4": 24.2, "LC-ωPBE-D3(BJ)": 31.9, "CCSD(T)": 40.5, "ωB97M-V in C-PCM": 22.8}, "energy_without_thermal_terms_by_ωB97M-V_kJ_per_mol": -43.8, "centre": "Si2", "centre's_charge": 1.91, "centre's_neighbours": [{"atoms": "Si2–C5", "group": "CH₃, which leaves", "length_ang": 1.863, "bond_order": 0.78, "charge": -0.94}, {"atoms": "Si2–F1", "group": "F", "length_ang": 1.715, "bond_order": 0.5, "charge": -0.66, "hydrogen_bonds_accepted": 0, "angle_from_the_leaving_atom": 96}, {"atoms": "Si2–F3", "group": "F", "length_ang": 1.789, "bond_order": 0.41, "charge": -0.61, "hydrogen_bonds_accepted": 2, "angle_from_the_leaving_atom": 90}, {"atoms": "Si2–F4", "group": "F", "length_ang": 1.647, "bond_order": 0.59, "charge": -0.6, "hydrogen_bonds_accepted": 0, "angle_from_the_leaving_atom": 119}, {"atoms": "Si2–O8", "group": "OH", "length_ang": 1.687, "bond_order": 0.69, "charge": -0.87, "hydrogen_bonds_accepted": 1, "angle_from_the_leaving_atom": 123}]}], "net_reaction": {"about": "That bond's reaction with the neutral reagent, between separate molecules in the continuum with no explicit water, each at 1 mol/L but for water, which is pure. Against eight measured equilibria, ωB97M-V's net reactions are 28 kJ/mol (109%) too favourable for the four in which HF replaces a borate's OH, and 6 (47%) off on average for the rest. Against the NBS tables (Wagman et al., J. Phys. Chem. Ref. Data 11, Suppl. 2, 1982), ωB97M-V in SMD hydrates a lone HF 14 kJ/mol (43%) too weakly, and a water 4 kJ/mol (16%) too strongly, which by itself makes the side with HF too high.", "smiles": "C[Si](F)(F)F + F >> C + F[Si](F)(F)F", "free_energy_at_25_C_kJ_per_mol": {"ωB97M-V": -93.1, "PBE0-D3(BJ)": -87.0, "r²SCAN-D4": -101.4, "LC-ωPBE-D3(BJ)": -85.7, "CCSD(T)": -99.3, "ωB97M-V in C-PCM": -100.1}, "energy_without_thermal_terms_by_ωB97M-V_kJ_per_mol": -92.0}, "other_saddles_or_held_points": {"about": "These are the structures' own B3LYP-D4 energies, with no thermal terms, above the reactants' complex. None is on the paths above.", "list": [{"between": ["the reactants' complex", "intermediate 3"], "is_a_saddle": true, "energy_kJ_per_mol": 41.7, "changing_bonds_ang": ["Si–O 3.20", "F–H 1.41", "O–H 1.04"]}, {"between": ["intermediate 3", "an adduct"], "is_a_saddle": true, "energy_kJ_per_mol": 44.1, "changing_bonds_ang": ["Si–F 2.10", "F–H 1.18", "O–H 1.18"]}, {"between": ["intermediate 3", "a side reaction's product"], "is_a_saddle": true, "energy_kJ_per_mol": 113.4, "changing_bonds_ang": ["Si–C 2.06", "C–H 1.29", "F–H 1.72", "F–H 1.29"]}, {"between": ["the products' complex", "an adduct"], "is_a_saddle": true, "energy_kJ_per_mol": 139.6, "changing_bonds_ang": ["Si–C 2.19", "C–H 1.42", "O–H 1.22"]}, {"between": ["the products' complex", "a side reaction's product"], "is_a_saddle": true, "energy_kJ_per_mol": 140.1, "changing_bonds_ang": ["Si–C 2.15", "F–H 1.87", "C–H 1.43", "O–H 1.19"]}]}, "starts_in_the_search": 8059, "series": ["Si–CH₃, with OH or F on the centre, in which what changes is the number of F groups on the centre", "SiF₃ bound to an organic group, in which what changes is the group that leaves", "SiF₃ bound to a bridging C, in which what changes is the group that leaves", "SiF₃–CH₃ with each etchant"], "structures_ang": {"the separate cluster": ["C -0.373 -0.771 -0.523", "Si 0.302 0.623 0.422", "F 0.434 0.323 1.987", "F 1.766 1.061 -0.048", "F -0.587 1.948 0.321", "H 0.281 -1.651 -0.417", "H -0.444 -0.506 -1.590", "H -1.378 -1.027 -0.152"], "the reactants' complex": ["F -1.088 0.728 1.195", "Si -1.627 -0.775 1.121", "F -0.580 -1.680 1.921", "F -2.914 -0.755 2.084", "C -2.085 -1.363 -0.535", "F 1.056 -0.663 -0.355", "N 1.892 1.149 1.320", "O 1.046 -3.243 -0.709", "O 0.172 1.162 -1.970", "O 0.647 3.210 -0.210", "H -2.861 -0.703 -0.955", "H -1.214 -1.369 -1.202", "H -2.496 -2.383 -0.462", "H 2.912 1.203 1.395", "H 1.602 0.337 0.690", "H 1.495 1.032 2.257", "H 1.522 2.023 0.887", "H 0.117 -3.478 -0.844", "H 1.037 -2.257 -0.574", "H 0.484 0.414 -1.386", "H -0.771 0.995 -2.113", "H 1.213 3.870 -0.638", "H 0.440 2.546 -0.917"], "saddle 1": ["F -2.331 0.568 0.630", "Si -1.304 1.590 -0.044", "F 0.054 1.543 0.800", "F -1.923 3.019 0.379", "C -1.152 1.538 -1.855", "F -0.230 -1.003 -0.369", "N 0.368 -1.214 2.164", "O 2.973 -0.161 1.708", "O 2.172 -0.180 -0.914", "O -2.251 -1.974 -1.703", "H -2.158 1.587 -2.302", "H -0.581 2.417 -2.193", "H -0.650 0.623 -2.190", "H 0.383 -2.174 2.521", "H 1.333 -0.814 2.182", "H 0.035 -1.191 1.153", "H -0.252 -0.650 2.754", "H 2.775 -0.122 0.737", "H 3.108 0.761 1.974", "H 1.247 -0.526 -0.772", "H 2.616 -0.842 -1.463", "H -1.482 -1.595 -1.199", "H -2.753 -1.200 -1.998"], "intermediate 1": ["F 0.559 -0.021 -1.636", "Si -0.209 1.239 -0.894", "F -1.714 0.537 -1.396", "F 1.336 1.760 -0.299", "C -0.504 2.857 -1.757", "F -0.661 0.968 0.665", "N -0.720 -1.830 1.760", "O 2.854 0.327 1.444", "O 1.688 -1.901 0.316", "O -2.741 -1.667 -0.196", "H -1.464 2.898 -2.290", "H -0.472 3.677 -1.021", "H 0.310 3.045 -2.476", "H 0.200 -1.892 1.255", "H -0.823 -2.625 2.399", "H -0.752 -0.957 2.297", "H -1.498 -1.830 1.058", "H 2.370 0.929 0.838", "H 3.792 0.467 1.244", "H 1.401 -1.512 -0.528", "H 2.196 -1.171 0.747", "H -2.741 -2.403 -0.827", "H -2.407 -0.895 -0.702"], "saddle 2": ["F -1.550 0.888 0.933", "Si 0.021 1.643 0.885", "F 0.058 1.120 -0.718", "F -0.622 3.152 0.681", "C 0.254 1.368 2.731", "F 1.626 2.157 0.657", "N -2.116 -0.996 -1.009", "O 1.648 0.032 -2.648", "O 0.431 -2.103 -1.467", "O 1.001 -0.837 0.968", "H -0.130 2.260 3.256", "H 1.312 1.252 3.007", "H -0.307 0.501 3.105", "H -1.948 -0.280 -0.273", "H -1.216 -1.483 -1.228", "H -2.811 -1.677 -0.684", "H -2.470 -0.537 -1.855", "H 1.218 0.574 -1.955", "H 2.599 0.114 -2.479", "H 0.954 -1.471 -2.020", "H 0.673 -2.996 -1.756", "H 0.798 -1.373 0.171", "H 0.577 -1.308 1.700"], "intermediate 2": ["F -1.558 0.597 1.033", "Si 0.038 1.297 0.946", "F -0.104 1.022 -0.758", "F -0.565 2.864 0.760", "C 0.259 1.349 2.831", "F 1.664 1.731 0.649", "N -2.179 -1.071 -1.072", "O 1.476 0.149 -2.741", "O 0.509 -1.984 -1.364", "O 0.673 -0.655 0.971", "H 0.634 2.340 3.134", "H 0.987 0.606 3.196", "H -0.688 1.175 3.366", "H -2.046 -0.416 -0.271", "H -1.267 -1.533 -1.270", "H -2.889 -1.775 -0.844", "H -2.481 -0.543 -1.898", "H 1.008 0.632 -2.024", "H 2.414 0.359 -2.619", "H 0.975 -1.376 -1.992", "H 0.901 -2.863 -1.476", "H 1.571 -0.741 1.329", "H 0.666 -1.164 0.113"], "saddle 3": ["F 0.926 -0.474 -0.442", "Si 0.814 -0.855 1.228", "F -0.063 -2.248 0.822", "F 2.308 -1.600 1.171", "C 1.756 1.022 1.681", "F 0.661 -1.183 2.870", "N -1.515 -1.864 -1.561", "O -1.899 0.878 -1.032", "O 0.518 1.803 -1.888", "O -0.668 0.210 1.366", "H 2.286 0.787 2.613", "H 2.459 1.099 0.842", "H 1.356 2.048 1.819", "H -0.911 -1.987 -2.381", "H -2.361 -2.433 -1.677", "H -1.768 -0.854 -1.463", "H -1.001 -2.158 -0.710", "H -1.156 1.388 -1.439", "H -2.688 1.438 -1.086", "H 0.849 1.053 -1.350", "H 0.848 2.597 -1.441", "H 0.372 0.870 1.537", "H -1.122 0.464 0.525"], "the products' complex": ["F 0.995 -1.168 1.407", "Si 2.135 0.024 1.068", "F 3.253 1.252 0.752", "F 3.197 -0.687 2.086", "C -0.511 1.837 -1.370", "F 1.132 1.142 1.749", "N -0.253 -1.731 -1.431", "O 2.049 -0.392 -0.543", "O -1.577 0.544 2.283", "O -2.397 -1.120 0.260", "H -1.264 2.612 -1.574", "H -0.377 1.210 -2.263", "H 0.446 2.313 -1.111", "H -0.082 -2.742 -1.423", "H 0.615 -1.229 -1.136", "H -1.045 -1.505 -0.777", "H -0.637 0.756 2.129", "H 2.580 0.151 -1.144", "H -0.506 -1.446 -2.383", "H -0.843 1.211 -0.531", "H -2.032 1.400 2.263", "H -2.757 -1.909 0.692", "H -2.120 -0.524 1.000"], "saddle 4": ["F 0.783 0.297 -0.758", "Si -0.318 -0.921 -1.207", "F -1.608 0.117 -0.885", "F -0.195 -0.524 -2.819", "C 1.311 -2.267 -1.369", "F -1.391 -2.185 -1.509", "N -1.299 2.096 1.111", "O 0.737 3.040 -0.656", "O 0.236 0.289 2.638", "O -0.194 -1.512 0.580", "H 2.107 -1.615 -1.752", "H 0.949 -2.946 -2.152", "H 1.811 -2.927 -0.628", "H -0.605 2.670 0.588", "H -1.731 1.446 0.435", "H -2.009 2.688 1.551", "H -0.793 1.522 1.824", "H 0.885 2.084 -0.807", "H 1.565 3.365 -0.272", "H -0.130 -0.079 3.457", "H 0.121 -0.419 1.962", "H 0.645 -2.055 -0.149", "H -0.877 -2.163 0.816"], "intermediate 3": ["F 0.463 -2.411 2.513", "Si 0.762 -1.140 1.401", "F 0.963 0.301 0.359", "F 1.329 -0.207 2.634", "C 1.972 -2.084 0.346", "F -2.548 1.140 -1.870", "N 0.046 0.247 -2.257", "O -0.883 -1.034 1.039", "O -0.089 2.746 0.959", "O -2.253 1.193 0.474", "H 2.123 -3.118 0.684", "H 2.947 -1.570 0.343", "H 1.621 -2.105 -0.699", "H 0.444 0.266 -1.295", "H -1.782 0.342 0.700", "H 0.075 -0.713 -2.620", "H 0.598 0.853 -2.873", "H -0.942 0.581 -2.226", "H -1.420 -1.697 1.498", "H 0.450 1.953 0.755", "H 0.133 3.389 0.267", "H -2.438 1.176 -0.791", "H -1.570 1.892 0.659"]}, "run_times": ["search by a learned potential (OrbMol-v2) plus a model of solvation, 2 runs (15 to 23 atoms): 397 to 1,207 s each on 16 vCPUs (AMD EPYC).", "convergence of saddles, with the descents to their ends, by B3LYP-D4 in C-PCM water, in PySCF, 8 runs (23 atoms): 245 to 824 s each on 8 vCPUs (AMD EPYC, Intel Xeon).", "relaxation of the lowest candidates by B3LYP-D4 in C-PCM water, in PySCF, 5 runs (23 atoms): 108 to 536 s each on 8 vCPUs (AMD EPYC).", "vibrations by B3LYP-D4 in C-PCM water, in PySCF, 9 runs (23 atoms): 384 to 523 s each on 16 vCPUs (AMD EPYC, Intel Xeon).", "search by a learned potential (OrbMol-v2) plus a model of solvation, 4 runs (2 to 8 atoms): 11 to 22 s each on 4 vCPUs (AMD EPYC, Intel Xeon).", "relaxation of the lowest candidates by B3LYP-D4 in C-PCM water, in PySCF, 5 runs (2 to 15 atoms): 12 to 152 s each on 4 vCPUs (AMD EPYC, Intel Xeon).", "vibrations by B3LYP-D4 in C-PCM water, in PySCF, 5 runs (2 to 15 atoms): 7 to 250 s each on 4 vCPUs (AMD EPYC).", "def2-TZVPD single points in PySCF, in four functionals in SMD water, and in ωB97M-V also in C-PCM and a vacuum, 14 runs (2 to 23 atoms): 11 to 804 s each on 4 vCPUs (AMD EPYC, Intel Xeon)."]}